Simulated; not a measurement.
{"formula": "TlBiP2S6", "space_group": "P2_1", "property": "Raman spectrum", "method": {"name": "harmonic modes at Γ, from force constants, Born charges and Raman tensors by perturbation theory in r²SCAN, with Placzek's formula for a powder's areas at 532 nm and 300 K, off resonance", "program": "The DFT code, with our own scripts for the modes, their symmetries and their areas", "known_error": "In our tests on 40 insulators, half of 110 measured Raman lines were met within 1.4%, and nine in ten within 7%; the line of largest area was the one that is measured strongest in 8 of 10 crystals (whose spectra we took from memory), and no efficiency was set against a measured one."}, "notes": ["Strongest means of largest area. Widths aren't calculated, and a narrow line may stand taller.", "Only a few kinds of bond are examined in naming a mode's motion, so it may also stretch others.", "The vibrations are calculated without spin–orbit coupling, which can shift them with such heavy atoms.", "Stability away from Γ wasn't calculated.", "The remaining notes are on the crystal's structure and ground state.", "Without spin–orbit coupling, the gap in r²SCAN of a compound of Pb, Bi or Po can be far wider than the real one, as it is in PbTe and Bi₂Te₃.", "With spin–orbit coupling a gap in r²SCAN is usually too narrow, so it needn't be nearer the real one than the gap without."], "caution": "Some of these results are doubtful; see the notes after them.", "values": {"lines_allowed_by_symmetry": 57, "strongest_line_cm-1": 68, "strongest_line_percent_of_area": 15, "strongest_line_efficiency_1e-9_per_cm_per_sr": 2400, "total_efficiency_1e-9_per_cm_per_sr": 16000, "lines": [{"frequency_cm-1": 30, "symmetry": "A", "area_percent_of_strongest": null, "kinetic_energy_and_motion": "Tl 49%, Bi 45%"}, {"frequency_cm-1": 32, "symmetry": "A", "area_percent_of_strongest": null, "kinetic_energy_and_motion": "Tl 93%"}, {"frequency_cm-1": 33, "symmetry": "B", "area_percent_of_strongest": null, "kinetic_energy_and_motion": "Tl 64%, Bi 26%"}, {"frequency_cm-1": 35, "symmetry": "A", "area_percent_of_strongest": null, "kinetic_energy_and_motion": "Tl 82%"}, {"frequency_cm-1": 38, "symmetry": "B", "area_percent_of_strongest": null, "kinetic_energy_and_motion": "Tl 89%"}, {"frequency_cm-1": 42, "symmetry": "A", "area_percent_of_strongest": null, "kinetic_energy_and_motion": "Bi 48%, Tl 34%"}, {"frequency_cm-1": 46, "symmetry": "B", "area_percent_of_strongest": null, "kinetic_energy_and_motion": "Tl 69%, S 19%"}, {"frequency_cm-1": 47, "symmetry": "A", "area_percent_of_strongest": null, "kinetic_energy_and_motion": "Bi 89%"}, {"frequency_cm-1": 56, "symmetry": "B", "area_percent_of_strongest": 27, "kinetic_energy_and_motion": "Bi 57%, S 28%"}, {"frequency_cm-1": 68, "symmetry": "A", "area_percent_of_strongest": 100, "kinetic_energy_and_motion": "S 60%, Bi 25%"}, {"frequency_cm-1": 68, "symmetry": "B", "area_percent_of_strongest": 30, "kinetic_energy_and_motion": "Bi 51%, S 33%"}, {"frequency_cm-1": 78, "symmetry": "B", "area_percent_of_strongest": 8, "kinetic_energy_and_motion": "S 60%, Bi 20%, P 17%"}, {"frequency_cm-1": 85, "symmetry": "A", "area_percent_of_strongest": 16, "kinetic_energy_and_motion": "S 72%, P 22%; shifts P₂S₆ groups"}, {"frequency_cm-1": 86, "symmetry": "B", "area_percent_of_strongest": 13, "kinetic_energy_and_motion": "S 76%; turns P₂S₆ groups"}, {"frequency_cm-1": 95, "symmetry": "A", "area_percent_of_strongest": 6, "kinetic_energy_and_motion": "S 71%"}, {"frequency_cm-1": 106, "symmetry": "A", "area_percent_of_strongest": 25, "kinetic_energy_and_motion": "S 85%"}, {"frequency_cm-1": 108, "symmetry": "B", "area_percent_of_strongest": 5, "kinetic_energy_and_motion": "S 63%, Bi 24%"}, {"frequency_cm-1": 114, "symmetry": "B", "area_percent_of_strongest": 6, "kinetic_energy_and_motion": "S 81%, Bi 16%; bends P₂S₆ groups"}, {"frequency_cm-1": 115, "symmetry": "A", "area_percent_of_strongest": 10, "kinetic_energy_and_motion": "S 91%; turns P₂S₆ groups"}, {"frequency_cm-1": 128, "symmetry": "B", "area_percent_of_strongest": 13, "kinetic_energy_and_motion": "S 90%"}, {"frequency_cm-1": 133, "symmetry": "A", "area_percent_of_strongest": 4, "kinetic_energy_and_motion": "S 95%; bends P₂S₆ groups"}, {"frequency_cm-1": 140, "symmetry": "B", "area_percent_of_strongest": 14, "kinetic_energy_and_motion": "S 92%; turns P₂S₆ groups"}, {"frequency_cm-1": 143, "symmetry": "A", "area_percent_of_strongest": 58, "kinetic_energy_and_motion": "S 68%, P 24%; shifts P₂S₆ groups"}, {"frequency_cm-1": 150, "symmetry": "B", "area_percent_of_strongest": 6, "kinetic_energy_and_motion": "S 93%; bends P₂S₆ groups"}, {"frequency_cm-1": 151, "symmetry": "A", "area_percent_of_strongest": 21, "kinetic_energy_and_motion": "S 87%; bends P₂S₆ groups"}, {"frequency_cm-1": 155, "symmetry": "A", "area_percent_of_strongest": 15, "kinetic_energy_and_motion": "S 96%; bends P₂S₆ groups"}, {"frequency_cm-1": 158, "symmetry": "B", "area_percent_of_strongest": 2, "kinetic_energy_and_motion": "S 93%; bends P₂S₆ groups"}, {"frequency_cm-1": 181, "symmetry": "A", "area_percent_of_strongest": 19, "kinetic_energy_and_motion": "S 93%; bends P₂S₆ groups"}, {"frequency_cm-1": 189, "symmetry": "A", "area_percent_of_strongest": 18, "kinetic_energy_and_motion": "S 94%; bends P₂S₆ groups"}, {"frequency_cm-1": 191, "symmetry": "B", "area_percent_of_strongest": 9, "kinetic_energy_and_motion": "S 92%; bends P₂S₆ groups"}, {"frequency_cm-1": 203, "symmetry": "B", "area_percent_of_strongest": 8, "kinetic_energy_and_motion": "S 87%; bends P₂S₆ groups"}, {"frequency_cm-1": 221, "symmetry": "B", "area_percent_of_strongest": 10, "kinetic_energy_and_motion": "S 86%; bends P₂S₆ groups"}, {"frequency_cm-1": 228, "symmetry": "A", "area_percent_of_strongest": 29, "kinetic_energy_and_motion": "S 88%; bends P₂S₆ groups"}, {"frequency_cm-1": 230, "symmetry": "A", "area_percent_of_strongest": 16, "kinetic_energy_and_motion": "S 90%; bends P₂S₆ groups"}, {"frequency_cm-1": 239, "symmetry": "B", "area_percent_of_strongest": 3, "kinetic_energy_and_motion": "S 79%, P 20%; bends P₂S₆ groups"}, {"frequency_cm-1": 245, "symmetry": "B", "area_percent_of_strongest": 2, "kinetic_energy_and_motion": "S 85%; bends P₂S₆ groups"}, {"frequency_cm-1": 246, "symmetry": "A", "area_percent_of_strongest": 12, "kinetic_energy_and_motion": "S 83%, P 16%; bends P₂S₆ groups"}, {"frequency_cm-1": 253, "symmetry": "B", "area_percent_of_strongest": 1, "kinetic_energy_and_motion": "S 88%; bends P₂S₆ groups"}, {"frequency_cm-1": 257, "symmetry": "A", "area_percent_of_strongest": 13, "kinetic_energy_and_motion": "S 87%; bends P₂S₆ groups"}, {"frequency_cm-1": 274, "symmetry": "A", "area_percent_of_strongest": 34, "kinetic_energy_and_motion": "S 73%, P 26%; bends P₂S₆ groups"}, {"frequency_cm-1": 277, "symmetry": "B", "area_percent_of_strongest": 14, "kinetic_energy_and_motion": "S 66%, P 34%; bends P₂S₆ groups"}, {"frequency_cm-1": 287, "symmetry": "A", "area_percent_of_strongest": 6, "kinetic_energy_and_motion": "S 74%, P 24%; bends P₂S₆ groups"}, {"frequency_cm-1": 288, "symmetry": "B", "area_percent_of_strongest": 2, "kinetic_energy_and_motion": "S 84%; bends P₂S₆ groups"}, {"frequency_cm-1": 370, "symmetry": "B", "area_percent_of_strongest": "<1", "kinetic_energy_and_motion": "S 78%, P 22%; stretches P–P"}, {"frequency_cm-1": 372, "symmetry": "A", "area_percent_of_strongest": 37, "kinetic_energy_and_motion": "S 77%, P 23%; stretches P–P"}, {"frequency_cm-1": 434, "symmetry": "A", "area_percent_of_strongest": 3, "kinetic_energy_and_motion": "S 77%, P 23%; stretches P–S symmetrically"}, {"frequency_cm-1": 437, "symmetry": "B", "area_percent_of_strongest": 1, "kinetic_energy_and_motion": "S 78%, P 22%; stretches P–S symmetrically"}, {"frequency_cm-1": 517, "symmetry": "A", "area_percent_of_strongest": 3, "kinetic_energy_and_motion": "P 66%, S 34%; stretches P–S antisymmetrically"}, {"frequency_cm-1": 522, "symmetry": "B", "area_percent_of_strongest": 1, "kinetic_energy_and_motion": "P 70%, S 30%; stretches P–S"}, {"frequency_cm-1": 530, "symmetry": "B", "area_percent_of_strongest": 1, "kinetic_energy_and_motion": "P 67%, S 32%; stretches P–S antisymmetrically"}, {"frequency_cm-1": 532, "symmetry": "A", "area_percent_of_strongest": 2, "kinetic_energy_and_motion": "P 70%, S 30%; stretches P–S"}, {"frequency_cm-1": 552, "symmetry": "B", "area_percent_of_strongest": "<1", "kinetic_energy_and_motion": "P 61%, S 39%; stretches P–S antisymmetrically"}, {"frequency_cm-1": 552, "symmetry": "A", "area_percent_of_strongest": 2, "kinetic_energy_and_motion": "P 60%, S 39%; stretches P–S antisymmetrically"}, {"frequency_cm-1": 587, "symmetry": "A", "area_percent_of_strongest": 12, "kinetic_energy_and_motion": "P 62%, S 38%; stretches P–S antisymmetrically"}, {"frequency_cm-1": 592, "symmetry": "B", "area_percent_of_strongest": 1, "kinetic_energy_and_motion": "P 63%, S 37%; stretches P–S antisymmetrically"}, {"frequency_cm-1": 644, "symmetry": "B", "area_percent_of_strongest": 2, "kinetic_energy_and_motion": "P 64%, S 36%; stretches P–S antisymmetrically"}, {"frequency_cm-1": 652, "symmetry": "A", "area_percent_of_strongest": 4, "kinetic_energy_and_motion": "P 63%, S 37%; stretches P–S antisymmetrically"}], "optical_modes_by_where_symmetry_allows_them": {"Raman and infrared": "29A + 28B"}, "mean_electronic_permittivity": 6.58}, "structure": {"cell": {"a": 6.684, "b": 7.519, "c": 9.936, "beta": 91.58}, "sites": [["Tl", "2a", 0.1944, 0, 0.0021], ["Bi", "2a", 0.2924, 0.2601, 0.4838], ["P", "2a", 0.1895, 0.7151, 0.3272], ["P", "2a", 0.3004, 0.4904, 0.2006], ["S", "2a", 0.071, 0.3017, 0.7521], ["S", "2a", 0.0903, 0.3001, 0.2304], ["S", "2a", 0.1546, 0.601, 0.5143], ["S", "2a", 0.3309, 0.5732, 0.0143], ["S", "2a", 0.411, 0.9034, 0.328], ["S", "2a", 0.4473, 0.9111, 0.692]], "relaxed_in": "r²SCAN", "starting_structure": "a measured one from the Crystallography Open Database"}, "ground_state": {"method": "r²SCAN", "program": "dft", "energy_above_hull_meV_per_atom": 0, "magnetic_order": "none"}, "notes_on_the_results": {"notes": ["Its lines under 50 cm⁻¹ aren't counted among the strongest, in the shares or in the efficiencies. They lie close to the laser's own line, and their areas go nearly as the inverse square of an unsure frequency. As calculated, and in percent of the strongest line above 50 cm⁻¹, those areas are 84 at 30, 40 at 32, 3 at 33, 29 at 35, 21 at 38, 39 at 42, 19 at 46 and 44 at 47 cm⁻¹.", "A spectrum might not resolve the strongest and the line at 68.1 cm⁻¹. As one line, they would have an efficiency of 3136 × 10⁻⁹ per cm and steradian, but only vibrations that symmetry makes equal count as one line here.", "In the vibration at 68 cm⁻¹, with the largest move of an atom taken as 0.1 Å, the first-order changes of length include −0.05 to +0.07 Å for Bi–S (2.74 to 3.22 Å long, and changing most at 3.21).", "For the three strongest lines above 50 cm⁻¹, the sites with at least 15% of the kinetic energy are: Bi (25%), S4 (24%) and S6 (17%) in the A line at 68 cm⁻¹; S4 (15%) in the A line at 143 cm⁻¹; S3 (20%) and S5 (16%) in the A line at 372 cm⁻¹. An element's sites are numbered in the structure's order.", "With a least direct gap of only 2.28 eV in r²SCAN, the Raman strengths are rough, and in our test a gap of 1.2 eV gave ZnO the wrong strongest line. They grow fast as a gap narrows, so any error in the gap shows in them, and a laser of 2.33 eV that is near the real gap, or above it, gives other strengths, by resonance.", "Polar modes are given at their transverse frequencies, with only the Raman area that is scattered within about 15 cm⁻¹ of those. Their longitudinal and oblique waves scatter at other frequencies, up to 658 cm⁻¹, and are left out of the lines, the total and the shares."]}, "run_times": {"this_property": ["r²SCAN DFPT Γ-point phonons, permittivity and Born charges with their ground state (20 atoms, 36 k-points, further k-points of its own for the field's response): 2.7 min on 16 vCPUs (Intel Xeon).", "r²SCAN DFPT Γ-point phonons with their ground state (20 atoms, 120 k-points): 5.7 min on 16 vCPUs (Intel Xeon).", "r²SCAN DFPT Raman tensors and χ⁽²⁾ with their ground state (20 atoms, 36 k-points, 120-point k-mesh for the density and further k-points of its own for the field's response): 5.2 min on 16 vCPUs (Intel Xeon).", "Together these used 3.6 vCPU-hours."]}}